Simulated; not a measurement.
{"formula": "Cr5SiB2", "space_group": "I4/mcm", "property": "plasma frequency and Fermi velocity", "method": {"name": "r²SCAN", "program": "The DFT code and BoltzTraP2 26.3.1", "known_error": "In our tests on 28 metals, its plasma frequencies missed the measured ones by 13% in the median and were mostly too high, most of all in the magnets Fe and FeSn, at 1.7 and 2.6 times the measured."}, "notes": ["BoltzTraP2 interpolated the bands from 2700 irreducible k-points. The sums over the Fermi surface are at 300 K, without spin–orbit coupling. The plasma frequency is Drude's, unscreened. All electrons are taken to have one mean free path λ, which isn't calculated. Correlations that make electrons heavier are left out.", "These are the figures of the magnetic order that is given, and can change much with that order.", "The remaining notes are on the crystal's structure and ground state.", "r²SCAN puts the magnetic metals Cr, Fe and Co too low in energy beside many of their compounds, so one that has been made can seem unstable, most of all where that element is among its competing phases.", "r²SCAN can give a metal moments that are too large, or that the real one lacks, and can choose the wrong order."], "values": {"plasma_frequency_eV": 1.86, "rms_fermi_velocity_1e5_m_per_s": 2.04, "resistivity_times_mean_free_path_1e-16_ohm_m2": 31.1, "lowest_plasma_frequency_eV": 1.32, "highest_plasma_frequency_eV": 2.08, "resistivity_times_mean_free_path_along_best_axis_1e-16_ohm_m2": 25.3, "resistivity_times_mean_free_path_along_worst_axis_1e-16_ohm_m2": 57.0}, "structure": {"cell": {"a": 5.675, "c": 10.379}, "sites": [["Cr", "4c", 0, 0, 0], ["Cr", "16l", 0.1695, 0.6695, 0.1358], ["Si", "4a", 0, 0, 0.25], ["B", "8h", 0.3821, 0.8821, 0]], "relaxed_in": "r²SCAN", "starting_structure": "a calculated one from the Materials Project"}, "ground_state": {"method": "r²SCAN", "program": "dft", "energy_above_hull_meV_per_atom": 27, "magnetic_order": "antiferromagnetic"}, "notes_on_the_results": {"notes": ["The plasma frequency is 2.08 eV in the ab plane and 1.32 along c, with a root mean square of 1.86. On their own k-mesh, these sums have 0.33 states per eV and atom at the Fermi level.", "The resistivity times λ is 25.3 × 10⁻¹⁶ Ω m² in the ab plane and 57.0 along c, with a harmonic mean of 31.1."]}, "run_times": {"this_property": ["r²SCAN single point with band energies (32 atoms, 294 k-points, bands at 32 k-points, spin-polarised): 2.2 min on 4 vCPUs (Intel Xeon 6975P-C).", "r²SCAN single point with band energies, 18 runs (32 atoms, 294 k-points, spin-polarised): from 54 s (bands at 75 k-points) to 2.3 min (bands at 254 k-points) on 16 vCPUs, summing to 29 min.", "r²SCAN single point with band energies, 9 runs (32 atoms, 294 k-points, spin-polarised): from 5 s (bands at 168 k-points) to 6 s (bands at 300 k-points) on one H100 GPU, summing to 50 s.", "BoltzTraP2, band interpolation and Boltzmann transport, 6 runs (32 atoms): from 4 s (30 bands, 32 irreducible k-points) to 89 s (32 bands, 2,700 irreducible k-points) on 4 vCPUs (Intel Xeon), summing to 2.1 min.", "Together these used 8.0 vCPU-hours and 50 s of an H100."]}}